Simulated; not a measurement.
{"formula": "SnNbS2", "space_group": "P6_3/mmc", "property": "vacancy", "of": {"defect": "Nb vacancy", "charge": 0}, "method": {"name": "r²SCAN supercell, relaxed in a fixed cell", "program": "dft", "known_error": "In 25 pure metals the vacancy's energy was 0.3 eV from the measured one on average and up to 1.1 eV off; no alloy or metallic compound was checked, and of magnetic compounds only two oxides, whose O vacancies were 0.3 and 0.9 eV too high."}, "notes": ["It is in a supercell of 72 atoms that repeats every 10.0 Å.", "In the compound the chemical potential of Nb is at most its element's, and wherever it is lower, the vacancy costs less by as much.", "The values leave out spin–orbit coupling."], "caution": "Some of these results are doubtful; see the notes after them.", "values": {"formation_energy_with_its_atom_put_in_its_element_eV": 4.92, "the_same_with_no_atom_moved_eV": 5.37, "element_as": "bcc Nb (space group Im-3m)", "change_of_net_moment_muB": 0.0}, "structure": {"cell": {"a": 3.345, "c": 17.426}, "sites": [["Sn", "2a", 0, 0, 0], ["Nb", "2c", "1/3", "2/3", 0.25], ["S", "4e", 0, 0, 0.161]], "relaxed_in": "r²SCAN", "starting_structure": "a measured one from the Crystallography Open Database"}, "ground_state": {"method": "r²SCAN", "program": "dft", "energy_above_hull_meV_per_atom": 0, "magnetic_order": "none"}, "notes_on_the_results": {"notes": ["The energy with no atom moved is rough, since it adds the gain by relaxing as found on the relaxation's coarser k-points.", "Relaxing moves the nearest atoms: 6 S by 0.01 Å outwards.", "The final run's finer k-points raised the vacancy's energy by 0.12 eV, which is included. A learned potential (PET-OMat) gave DFT its first guess, and found no other low minimum by pushing the atoms around this vacancy."]}, "run_times": {"this_property": ["The learned potential PET-OMat, relaxations of a supercell with a vacancy (71 atoms, 1 defect position): 40 s on 16 vCPUs (Intel Xeon).", "r²SCAN relaxation in a fixed cell, 2 runs (18 k-points): 56 s (71 atoms, 6 steps) and 64 s (72 atoms, 5 steps) on 16 vCPUs (AMD EPYC).", "r²SCAN single point, 4 runs (71 atoms): from 42 s (18 k-points) to 2.0 min (144 k-points) on 16 vCPUs (AMD EPYC), summing to 5.3 min.", "r²SCAN single point, 2 runs (8 atoms): 8 s (162 k-points) and 17 s (1,296 k-points) on 4 vCPUs (AMD EPYC).", "Together these used 2.2 vCPU-hours.", "Its runs, timed or not, include those on the perfect crystal, but not any shared ones behind its element's energy."]}}